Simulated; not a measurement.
{"formula": "ZnSnSb2", "space_group": "I-42d", "property": "point defect", "of": {"defect": "C on Sb's site"}, "method": {"name": "HSE06 supercell at one k-point, with the atoms held where r²SCAN+rVV10 left them after a search in PBEsol, and corrected for its size", "program": "VASP 6.6.1, with our DFT code for the band gap and the permittivities, and pydefect 0.10.1 for the correction", "known_error": "Only two deep acceptors' levels were checked, which were 0.06 and 0.13 eV deeper than measured."}, "notes": ["Only the nearest neighbours are listed, so longer bonds may be left out.", "A shallow level's depth isn't the hybrid's own, since the model takes its mass and permittivity from the study in r²SCAN.", "The remaining notes are on the crystal's structure and ground state.", "With spin–orbit coupling a gap in r²SCAN+rVV10 is usually too narrow, so it needn't be nearer the real one than the gap without."], "caution": "Some of these results are doubtful; see the notes after them.", "structure": {"cell": {"a": 6.277, "c": 12.607}, "sites": [["Zn", "4a", 0, 0, 0], ["Sn", "4b", 0, 0, 0.5], ["Sb", "8d", 0.2234, 0.25, 0.125]], "relaxed_in": "r²SCAN+rVV10", "starting_structure": "a calculated one from the Materials Project"}, "values": {"host_band_gap_eV": 0.57, "stable_charges": [0, -1], "transition_levels": [{"charges": "0/-1", "above_valence_band_eV": 0.02, "below_conduction_band_eV": 0.56, "kind": "shallow acceptor"}]}, "ground_state": {"method": "r²SCAN+rVV10", "program": "our DFT code", "energy_above_hull_meV_per_atom": 0, "magnetic_order": "none"}, "notes_on_the_results": {"notes": ["Charges from +1 to −1 were calculated, in a supercell of 48 atoms whose images lie 11.8 Å apart. There, at one mean-value k-point, away from Γ, VASP relaxed six defect structures with PBEsol, and then, with r²SCAN+rVV10, the best at each charge that the defect held. A relaxation stops, often at its first step in the second functional, once it is predicted to gain under 4 meV more in the first or 8 meV in the second, and that gain is counted. One that runs out of steps may have up to 50 meV left. The size correction (after Kumagai and Oba) uses a static permittivity of 15.2 to 15.4 by axis, from our DFT code's perturbation theory with r²SCAN. That functional gives this crystal a direct gap of only 0.26 eV, so the permittivity is a rough one, from a coarse k-mesh that avoids the points of high symmetry.", "VASP then ran HSE06 on two of the defect's structures and on the perfect cell, with the atoms held. Those are the states that were stable in r²SCAN or might become so, and the hybrid hasn't tested any other charge. The valence-band top is the perfect cell's highest level, moved by r²SCAN's step from its k-point to the true top, and the gap of 0.6 eV is HSE06's by our DFT code. Spin–orbit coupling is left out, and may narrow that gap by up to a few tenths of an eV.", "As the Fermi level rises through the gap, the defect's charge goes from 0 to −1. (0/−1) is shallow: no deeper state of its hole was found, and a hydrogen-like model with a calculated band mass of 0.28 free-electron masses binds it by roughly 0.016 eV. No positive state was found to be stable in the gap.", "Counting from the valence-band top, the study from r²SCAN+rVV10's energies, in the same gap, has (0/−1) shallow, about 0.016 eV from the valence-band top by a hydrogen-like model.", "At a charge of −1, it has 2 Zn at 2.04 Å and 2 Sn at 2.23 Å, where Sb had 2 Zn at 2.63 Å and 2 Sn at 2.82 Å.", "In HSE06 some of the charge is in a band at a charge of 0, so that state is left out.", "These further numbers aren't settled. A state at a charge of 0 isn't counted, since some of the charge is in a band. If it is counted, then by HSE06's own states, at 0 and −1, (0/−1) lies 0.26 eV inside the valence band. The energy of so spread a hole depends on the cell. At its one k-point, the perfect crystal's highest filled level lies 0.50 eV below the valence-band top, and the hole gains up to 0.09 eV by exchange with itself.", "The remaining notes are on the crystal's structure and ground state.", "In r²SCAN+rVV10, a gap as narrow as this crystal's is often half the real one, or less."]}, "run_times": {"this_property": ["Our DFT code, r²SCAN single point, 2 runs (8 atoms): 7 s (36 k-points) and 10 s (147 k-points) on 4 vCPUs (AMD EPYC).", "Our DFT code, r²SCAN single point with band energies, 5 runs (8 atoms): from 10 s (75 k-points, bands at 4 k-points) to 23 s (5×5×5 k-mesh, bands at 61 k-points) on 4 vCPUs (AMD EPYC), summing to 68 s.", "Our DFT code, HSE06 single point with band energies, 2 runs (8 atoms, 75 k-points, bands at 3 k-points): 73 s to 1.9 min each on 16 vCPUs (AMD EPYC).", "Our DFT code, r²SCAN DFPT permittivity and Born charges with their ground state (8 atoms, 32 k-points): 4.1 min on 4 vCPUs (AMD EPYC).", "Our DFT code, r²SCAN DFPT Γ-point phonons with their ground state (8 atoms, 32 k-points): 21 min on 4 vCPUs (AMD EPYC).", "pydefect, finite-size charge corrections, 6 runs: 2 s each on 4 vCPUs, summing to 12 s.", "Its runs, timed or not, include those on the perfect crystal, and the semilocal search for the defect's structures."]}}